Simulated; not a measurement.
{"formula": "AgGaS2", "space_group": "Pna2_1", "property": "self-trapping of a carrier as a small polaron", "of": {"carrier": "hole"}, "method": {"name": "r²SCAN supercell at one k-point, searched from several distortions in PBEsol, with the carrier's self-interaction avoided by taking its energy from an orbital of the distorted, neutral cell and its forces from a run with a twentieth of it", "program": "VASP 6.6.1, with our DFT code for the permittivities", "known_error": "In 34 cases in oxides and halides, of which only three were free holes, it agreed with measurement on whether a carrier traps itself."}, "notes": ["A starting distortion around a single atom was calculated for S and Ag, and for no other element.", "The remaining notes are on the crystal's structure and ground state.", "r²SCAN puts Cu's and Ag's filled d levels too high, so such a compound's gap is typically 0.6 to 1.1 eV too narrow, and can close."], "caution": "Some of these results are doubtful; see the notes after them.", "structure": {"cell": {"a": 6.631, "b": 8.043, "c": 6.478}, "sites": [["Ag", "4a", 0.0856, 0.1263, 0], ["Ga", "4a", 0.0689, 0.6261, 0.008], ["S", "4a", 0.0589, 0.6083, 0.6545], ["S", "4a", 0.1001, 0.1404, 0.6097]], "relaxed_in": "r²SCAN", "starting_structure": "a guess, made by putting other elements into another crystal's structure, and relaxing or resizing it with learned potentials"}, "values": {"trapping_energy_eV": 0.0}, "ground_state": {"method": "r²SCAN", "program": "our DFT code", "energy_above_hull_meV_per_atom": 0, "magnetic_order": "none"}, "notes_on_the_results": {"notes": ["The supercell has 64 atoms, and its images lie 12.3 Å apart. In that cell, at one mean-value k-point, away from Γ, VASP relaxed five starting distortions with PBEsol, in which none bound the hole, and then the likeliest of them with r²SCAN. In r²SCAN, at that k-point, the undistorted cell's highest filled orbital is 53% on S and 42% on Ag, counting only what lies within spheres about the atoms.", "No self-trapped hole was found. From the likeliest starting structure it spread too far to count as localised in both functionals, even when the forces that it exerts on the atoms were artificially increased. So the trapping energy is given as 0. A large polaron, wider than the cell, isn't ruled out.", "Another form of this crystal is 3 meV per atom lower, so this one may be unstable to a distortion that this supercell can't hold."]}, "run_times": {"this_property": ["Our DFT code, r²SCAN single point (16 atoms, 36 k-points): 17 s on 4 vCPUs (AMD EPYC).", "Our DFT code, r²SCAN DFPT Γ-point phonons, permittivity and Born charges with their ground state (16 atoms, 48 k-points, further k-points of its own for the field's response): 1.9 min on 16 vCPUs (AMD EPYC).", "pydefect, finite-size charge corrections: 2 s on 4 vCPUs (Intel Xeon)."]}}